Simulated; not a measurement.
{"subject": "Segregation of Al in place of Ru to the Σ3 (112)[1-10] symmetric tilt boundary of RuAl (CsCl type)", "series": ["Guests in place of Ru at the Σ3 (112)[1-10] symmetric tilt boundary of RuAl (CsCl type), in which the guest changes", "Al in place of Ru at the grain boundaries of RuAl (CsCl type), in which the boundary changes"], "method": "Plane-wave PAW r²SCAN, at a cutoff of 450 eV, with no spin–orbit coupling, zero-point energy or entropy. The periodic cell has 176 sites and one guest for every 0.87 nm² of the boundary, 9.9 Å from its images. Its size is fixed, and its second boundary, whose atoms are held, is 13.5 Å away. The learned potential PET-MAD proposed forms at the boundary from 30 starts. r²SCAN relaxed 3 of those forms, mostly the likeliest to be lowest. The perfect crystal, in a cell of 128 sites, was searched likewise. A guest beside a vacancy wasn't tried, and a large one may lie lower there. Relaxations ran to 0.015 eV/Å, looser than the program's default, on 4 k-points with a Gaussian smearing of 0.25 eV. Each energy is a single point on 24 k-points, at a smearing of 0.15 eV, with a search for lower electronic states, extrapolated to no smearing. In those the program solves a few k-points and interpolates to the rest, which isn't its default, and the search's trials take a coarser mesh. The other cells' meshes are about as dense. The other methods are such single points on r²SCAN's lowest structures, scaled to their own volume of RuAl: PBEsol (360 eV, lengths × 0.9975) and RPBE (360 eV, lengths × 1.0131). Neighbours are an element's atoms up to 1.25 times as far as its nearest. A segregation energy is a form's energy less that of the guest's lowest form in the perfect crystal, so a negative one means that the boundary binds it. The perfect crystal's lowest form was also relaxed in r²SCAN in a cell of 432 sites. That changes its lowest energy by -0.13 eV in r²SCAN, and the segregation energies count from there. PBEsol and RPBE take r²SCAN's change. Whether the guest would dissolve or precipitate isn't tested.", "known_errors": "In our tests on 6 cases in conducting compounds, twice the area moved the lowest segregation energy by 0.03 eV on average (3% of the mean size, and at most 0.05 eV), and the change in the work of separation by 0.02 eV on average (2% of the mean size, and at most 0.03 eV). Harder searches on other potentials found a form over 0.05 eV lower, in the bulk or at the boundary, in 1 of 20 random cases, and on the faces in 1 of 20. The wider cells were of NiAl, RuAl and TiN, the searches were in those, ZrN and TaN, and neither had a silicide or an antisite. ", "lab_check": "Too few measurements could be compared to pass or fail our segregation energies in conducting compounds. Against the only one, a loosely measured free energy in NiAl, r²SCAN bound the guest too strongly, by 438% of the measured size.", "clean_boundary": {"method": "r²SCAN", "crystal": "CsCl type", "sigma": 3, "disorientation_deg": 60.0, "energy_J_m2": 0.633, "excess_volume_A": 0.14, "work_of_separation_J_m2": 4.86, "roomiest_hole_radius_A": 1.87, "roomiest_hole_radius_in_the_bulk_A": 1.67, "repeat_in_coincidence_cells": 1, "found_by": "A search of 1,492 trials on interatomic potentials, ranked by the learned PET-MAD, varied the grains' slide, the boundary's number of atoms and its repeat, at the crystal's composition. r²SCAN relaxed the lowest candidates, and this is the lowest of those that ended soundly, or the simplest that ties with it."}, "doubts": ["Some of these results are doubtful; see the notes after them."], "in_the_perfect_crystal": [{"form": "in place of Ru", "r²SCAN": {"site_without_the_guest": {"neighbours": "8 Al at a mean 2.58 Å and 6 Ru at a mean 2.98 Å", "Voronoi_volume_A3": 13.3}, "guest_to_neighbours_A": {"Al": [2.72, 2.72, 2.72, 2.72, 2.72, 2.72, 2.72, 2.72], "Ru": [2.88, 2.88, 2.88, 2.88, 2.88, 2.88]}, "guest_Voronoi_volume_A3": 14.4, "largest_move_of_the_host_A": 0.14, "guest_Bader_charge_e": 0.66}}], "at_the_boundary": [{"form": "in place of Ru, 1.3 Å from the plane", "such_places_per_nm2": 9.18, "r²SCAN": {"site_without_the_guest": {"neighbours": "6 Ru at a mean 2.89 Å and 7 Al at a mean 2.62 Å", "Voronoi_volume_A3": 13.6}, "guest_to_neighbours_A": {"Ru": [2.51, 2.8, 2.81, 2.85, 2.93, 2.93], "Al": [2.64, 2.74, 2.74, 2.74, 2.76, 2.76, 2.78]}, "guest_Voronoi_volume_A3": 14.4, "largest_move_of_the_host_A": 0.19, "guest_Bader_charge_e": 1.24, "segregation_energy_eV": -0.51}}, {"form": "in place of Ru, on the plane (the roomiest site)", "such_places_per_nm2": 4.59, "r²SCAN": {"site_without_the_guest": {"neighbours": "8 Al at a mean 2.64 Å and 6 Ru at a mean 2.98 Å", "Voronoi_volume_A3": 14.0}, "guest_to_neighbours_A": {"Al": [2.65, 2.73, 2.74, 2.74, 2.83, 2.83, 2.83, 2.83], "Ru": [2.85, 2.85, 2.85, 2.85, 2.97, 2.97]}, "guest_Voronoi_volume_A3": 14.9, "largest_move_of_the_host_A": 0.13, "guest_Bader_charge_e": 0.8, "segregation_energy_eV": -0.12}}, {"form": "in place of Ru, 2.5 Å from the plane (the tightest site)", "such_places_per_nm2": 9.18, "r²SCAN": {"site_without_the_guest": {"neighbours": "8 Al at a mean 2.58 Å and 6 Ru at a mean 3.01 Å", "Voronoi_volume_A3": 13.3}, "guest_to_neighbours_A": {"Al": [2.68, 2.7, 2.7, 2.71, 2.73, 2.73, 2.75, 2.77], "Ru": [2.8, 2.8, 2.88, 2.94, 2.97, 2.97]}, "guest_Voronoi_volume_A3": 14.4, "largest_move_of_the_host_A": 0.2, "guest_Bader_charge_e": 0.89, "segregation_energy_eV": 0.43}}], "lowest_form": {"segregation_energy_eV": {"r²SCAN": -0.51, "PBEsol": -0.56, "RPBE": -0.51}, "agreement": "The methods agree on the sign. In r²SCAN, PBEsol and RPBE the boundary binds the guest. They span 0.05 eV, or 9% of the largest."}, "cohesion": {"method": "The cell is parted at the weakest cut that was found for the clean boundary (others may be as weak) by 13 Å of vacuum, with a dipole correction, and relaxed. The change in the work of separation is the guest's energy on the faces less that in its lowest form at the boundary (Rice and Wang's measure), so a positive one strengthens it and a negative one embrittles it. This is ideal brittle parting, with no plasticity, and it matters only as far as the guest gathers there. r²SCAN relaxed 2 of the potential's forms on the faces.", "lab_check": "Too few measurements could be compared to pass or fail our changes to cohesion in conducting compounds. r²SCAN had the right sign for 0 of 2 guests that mechanical tests find to strengthen NiAl's boundaries, or for 2 of 2 with the guest left where the cut finds it. No other compound was checked.", "doubts": ["Some of these results are doubtful; see the notes after them."], "with_the_guest_in_its_lowest_form_on_or_just_under_either_face": {"form": "1.1 Å beyond the outermost plane of a face that ends in Al and Ru, with one Ru site left empty on the other face", "r²SCAN": {"site_without_the_guest": {"neighbours": "5 Al at a mean 2.57 Å and 3 Ru at a mean 2.85 Å"}, "guest_to_neighbours_A": {"Ru": [2.42, 2.42, 2.52], "Al": [2.67, 3.22, 3.23]}, "largest_move_of_the_host_A": 0.33, "guest_Bader_charge_e": 1.35, "change_in_work_function_eV": -0.05, "segregation_energy_eV": -1.85}, "change_in_work_of_separation_eV_per_guest": {"r²SCAN": -1.34, "PBEsol": -1.62, "RPBE": -1.28}, "at_this_coverage": {"r²SCAN": {"J_m2": -0.25, "percent_of_the_clean_work": -5.1}}, "agreement": "The methods agree on the sign. In r²SCAN, PBEsol and RPBE it lowers the work of separation of the boundary. They span 0.34 eV, or 21% of the largest."}, "with_the_guest_left_where_that_cut_finds_it": "the same form", "notes_on_the_results": {"doubts": ["In r²SCAN, on the faces, the cell without the guest is magnetic, which may be an artefact."]}}, "structure": {"about": "The lowest form at the boundary, relaxed in r²SCAN, in Å, from the guest outwards. The boundary is normal to z.", "cell": [[8.437, 5.167, 0.0], [-8.437, 5.167, 0.0], [0.0, 0.0, 27.069]], "atoms": "Al 0.00 0.00 0.00; Ru 0.00 -0.20 2.50; Al 0.00 2.63 -0.09; Al -2.23 0.84 -1.35; Al 2.23 0.85 -1.35; Al 0.00 -2.74 -0.09; Al 2.15 -1.13 1.32; Al -2.15 -1.13 1.32; Al 0.00 -1.01 -2.59; Ru 2.07 1.47 1.18; Ru -2.08 1.47 1.18; Ru 0.00 1.56 -2.38; Ru 2.05 -1.73 -1.17; Ru -2.05 -1.73 -1.17; Al 0.00 2.36 2.61; Al 0.00 -2.78 2.63; Ru 2.12 3.38 -1.22; Ru -2.12 3.38 -1.22; Ru 4.22 -0.05 0.00; Ru -4.22 -0.05 0.00; Ru 2.11 -0.10 -3.69; Ru -2.11 -0.10 -3.69; Ru 0.00 -3.55 -2.49; Al 2.10 0.69 3.73; Al -2.10 0.69 3.73; Ru -2.11 -3.67 1.24; Ru 2.11 -3.67 1.25; Ru 2.13 -1.90 3.72; Ru -2.13 -1.90 3.72; Al 0.00 4.18 -2.50; Al 2.10 2.48 -3.67; Al -2.10 2.48 -3.67; Ru 4.23 -0.18 2.53; Ru -4.23 -0.18 2.53; Al 4.25 2.51 -0.13; Al -4.25 2.51 -0.13; Al 0.00 0.74 -4.90; Al -4.21 -0.95 -2.49; Al 4.21 -0.95 -2.49; Al -2.08 -2.67 -3.69; Al 2.08 -2.67 -3.69; Al 0.00 -1.07 4.96; Ru 0.00 5.11 -0.01; Ru 0.00 1.52 4.98; Ru 4.26 1.64 -2.52; Ru -4.26 1.64 -2.52; Ru 0.00 -1.85 -4.96; Ru 2.10 3.29 3.69; Ru -2.10 3.29 3.69; Al 4.20 2.38 2.60; Al -4.20 2.38 2.60; Ru 0.00 4.99 2.51; Ru 0.00 3.31 -4.92; Ru 0.00 -3.65 5.00; Al 0.00 4.09 4.99; Al -6.33 0.80 -1.28; Al 6.33 0.80 -1.28; Ru 2.10 -0.18 6.17; Ru -2.11 -0.18 6.17; Al 4.22 0.72 -4.93; Al 6.32 -1.10 1.24; Al -4.22 0.72 -4.94; Al -6.32 -1.10 1.24; Al 2.12 -0.97 -6.12; Al -2.12 -0.97 -6.13; Al 0.00 -4.44 -4.92; Al -4.23 -1.08 5.00; Al 4.23 -1.08 5.00; Ru -2.11 1.61 -6.12; Ru 2.10 1.61 -6.12; Ru 4.21 1.51 4.98; Ru -4.21 1.51 4.98; Ru 4.22 -1.86 -4.92; Ru -4.22 -1.86 -4.92; Al 2.11 2.41 6.16; Al -2.11 2.40 6.16; Al 2.11 -2.76 6.17; Al -2.12 -2.76 6.17; Ru 6.33 -0.10 -3.69; Ru -6.33 -0.10 -3.69; Ru 0.00 -0.14 -7.35; Ru 2.11 -3.55 -6.13; Ru -2.11 -3.55 -6.13; Al 6.33 0.70 3.76; Al -6.34 0.70 3.76; Al 0.00 0.66 7.42; Ru 0.00 -1.92 7.40; Al 0.00 2.44 -7.37; Al 0.00 -2.74 -7.39; Ru 0.00 3.24 7.41; Ru 4.22 -0.14 -7.36; Ru -4.22 -0.14 -7.37; Al 4.22 0.66 7.41; Al -4.22 0.66 7.41; Al 0.00 -4.51 7.42; Ru 4.22 -1.92 7.42; Ru -4.22 -1.92 7.42; Al 2.11 0.74 -8.54; Al 4.22 2.44 -7.37; Al -2.11 0.74 -8.54; Al -4.22 2.44 -7.37; Ru 6.33 -0.19 6.18; Ru -6.33 -0.19 6.18; Al 6.33 -0.97 -6.12; Al -6.33 -0.97 -6.12; Ru 0.00 5.02 -7.35; Al 2.11 -1.03 8.61; Al -2.11 -1.03 8.61; Ru 2.11 1.56 8.61; Ru -2.11 1.56 8.61; Ru 2.11 -1.85 -8.55; Ru -2.11 -1.85 -8.56; Ru 2.11 3.31 -8.55; Ru -2.11 3.31 -8.55; Ru 2.11 -3.61 8.61; Ru -2.11 -3.61 8.61; Al 0.00 -1.04 -9.77; Ru 0.00 -0.18 9.85; Ru 0.00 1.53 -9.83; Al 0.00 2.39 9.86; Al 0.00 -2.77 9.85; Ru 0.00 -3.63 -9.84; Al 0.00 4.12 -9.77; Al 6.33 0.73 -8.55; Al -6.33 0.73 -8.55; Al 4.22 -1.04 -9.77; Al -4.22 -1.04 -9.78; Ru 4.22 -0.18 9.85; Ru -4.22 -0.18 9.85; Al 6.33 -1.03 8.61; Al -6.33 -1.03 8.61; Ru 4.22 1.53 -9.83; Ru -4.22 1.53 -9.83; Al 4.22 2.39 9.86; Al -4.22 2.39 9.86; Ru 0.00 4.98 9.85; Ru 2.11 -0.19 -11.03; Ru -2.11 -0.19 -11.03; Al 2.11 0.70 11.03; Al -2.11 0.71 11.03; Al 2.11 2.42 -10.93; Al -2.11 2.42 -10.93; Ru 2.11 -1.88 11.04; Ru -2.11 -1.88 11.04; Al 2.11 -2.75 -10.93; Al -2.11 -2.75 -10.93; Ru 2.11 3.28 11.04; Ru -2.11 3.28 11.04; Al 0.00 -1.06 12.26; Al 0.00 0.80 -12.29; Ru 0.00 1.51 12.32; Ru 0.00 -1.80 -12.29; Ru 6.33 -0.19 -11.03; Ru -6.33 -0.19 -11.03; Al 6.32 0.71 11.03; Ru 0.00 3.36 -12.29; Al -6.33 0.70 11.03; Ru 0.00 -3.65 12.32; Al 0.00 4.10 12.26; Al 4.22 -1.06 12.26; Al -4.22 -1.06 12.26; Al 4.22 0.80 -12.29; Al -4.22 0.80 -12.29; Al 0.00 -4.37 -12.29; Ru 4.22 1.51 12.32; Ru -4.22 1.51 12.32; Ru 4.22 -1.80 -12.29; Ru -4.22 -1.80 -12.29; Ru 2.11 -0.19 13.52; Ru -2.11 -0.19 13.52; Al 2.11 2.42 13.42; Al -2.11 2.42 13.42; Al 2.11 -2.75 13.42; Al -2.11 -2.75 13.42; Ru 6.33 -0.19 13.52; Ru -6.33 -0.19 13.52"}, "notes_on_the_results": {"doubts": ["In r²SCAN, at the boundary, the cell without the guest is magnetic, which may be an artefact."]}, "run_times": ["relaxations with the learned potential PET-MAD, which propose the guest's sites, 3 runs (128 to 176 atoms): 51 to 248 s each on 16 vCPUs (AMD EPYC).", "r²SCAN relaxation, 8 runs (128 to 176 atoms): 70 to 322 s each on 8 vCPUs (AMD EPYC).", "r²SCAN single point, with a search for lower electronic states, in the DFT code (128 atoms): 162 s on 16 vCPUs (AMD EPYC).", "r²SCAN single point, with a search for lower electronic states, in the DFT code, 5 runs (128 to 176 atoms): 28 to 101 s each on one H200.", "PBEsol stresses of the perfect crystal, for its lattice, in the DFT code (2 atoms): 5 s on 16 vCPUs (AMD EPYC).", "PBEsol single point, with a search for lower electronic states, in the DFT code, 5 runs (128 to 176 atoms): 17 to 28 s each on one H200.", "RPBE stresses of the perfect crystal, for its lattice, in the DFT code (2 atoms): 5 s on 16 vCPUs (AMD EPYC).", "RPBE single point, with a search for lower electronic states, in the DFT code, 3 runs (128 to 176 atoms): 17 to 59 s each on one H200.", "RPBE single point, with a search for lower electronic states, in the DFT code, 3 runs (128 to 176 atoms): 21 to 40 s each on one H100.", "r²SCAN single point, with a search for lower electronic states, in the DFT code, 6 runs (128 to 432 atoms): 33 to 202 s each on one H100.", "r²SCAN relaxation, 3 runs (176 atoms): 25 to 42 s each on one H200.", "r²SCAN relaxation, 2 runs (176 to 432 atoms): 12 to 32 s each on one H100.", "PBEsol single point, with a search for lower electronic states, in the DFT code (176 atoms): 40 s on one H100."]}